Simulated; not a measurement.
{"material": "amorphous Ga₀.₈Hf₀.₂O₁.₆ on Ge", "family": "amorphous insulators on silicon, germanium and other cubic channels", "design": {"channel": "Ge", "host": "Ga", "guest": "Hf", "share": 0.2, "nitrogen": 0}, "what": "one cell of amorphous Ga₀.₈Hf₀.₂O₁.₆", "formula": "Ga36Hf9O72", "method": "Quenched from the melt with the learned potential PET-MAD, which also gave the vibrations, and relaxed with its cell in r²SCAN (our DFT code). The gap with vibrations is from one snapshot, so its difference from the gap at rest is noisy. A gap is at Γ. It passes over one filled level for every 20 anions, and up to as many empty ones that are spread over fewer than ten atoms. The optical permittivity is from r²SCAN in VASP.", "check_against_measurements": {"summary": "This method failed its check, against internal photoemission from one group on 12 channels and photoemission from seven groups on silicon. Between channels, a change in the insulator's conduction edge over the channel's valence edge was 0.68 eV off (root mean square), where 0.5 was allowed and predicting no change gives 0.70. A change of insulator was 0.69 eV off for electrons, against 0.64, and 0.87 for holes, against 0.92. Without silica, both were about twice as far off as predicting no change. Against internal photoemission, the conduction edges of insulators other than silica lay 0.5 eV too low on silicon, on average, and 0.5 eV too high on germanium. Barriers for holes were 0.7 eV too high on average, and Al₂O₃'s and HfO₂'s on silicon 0.9 to 2.3 eV too high. Nine of the alloy channels weren't compared, SiGe among them. The channel's gap, which the barrier for electrons subtracts, is unchecked, as are the density, the permittivity and the bonds.", "properties": {}}, "caveats": ["By our own rule, a cell is partly crystallised if its cations' strongest Bragg peak is over half a perfect crystal's. Glassy ones have 0.15 to 0.4 of it, and some lie between.", "The hybrid's gaps of these glasses can miss those of real films by about 2 eV either way. Silica's is 9.9 eV against a measured 8.9 (Afanas'ev and Stesmans, 2000)."], "quench_ps": 15.0, "partly_crystallised": false, "density_g_cm3": 5.564, "optical_permittivity_zz": 3.294, "gap_ev": {"r2scan": 3.162, "hse06": 4.311, "dielectric_dependent_pbe0": 5.59, "dielectric_dependent_pbe0_with_vibrations": 5.409}, "cations": {"Ga": {"anions_around": 4.472, "median_bond_angstrom": 1.885}, "Hf": {"anions_around": 6.111, "median_bond_angstrom": 2.114}}, "largest_force_left_ev_angstrom": 0.041, "structure_from_learned_potential": {"lattice_angstrom": [[11.63, 0.0, 0.0], [0.0, 11.63, 0.0], [0.0, 0.0, 11.63]], "sites_fractional": [["O", 0.5441, 0.5109, 0.4862], ["O", 0.0425, 0.816, 0.1062], ["O", 0.9153, 0.8617, 0.7017], ["O", 0.0841, 0.5688, 0.9695], ["Ga", 0.0056, 0.7081, 0.9957], ["Ga", 0.3454, 0.3118, 0.9665], ["Ga", 0.3302, 0.6161, 0.2028], ["Ga", 0.4484, 0.6223, 0.5682], ["O", 0.5612, 0.3011, 0.3398], ["O", 0.0912, 0.7718, 0.524], ["O", 0.8221, 0.2429, 0.9417], ["Ga", 0.5541, 0.8032, 0.7756], ["Hf", 0.4453, 0.8783, 0.3589], ["O", 0.6736, 0.651, 0.3001], ["Ga", 0.8133, 0.8484, 0.82], ["Ga", 0.0423, 0.0941, 0.3538], ["Ga", 0.437, 0.5583, 0.8557], ["O", 0.8831, 0.6386, 0.0986], ["O", 0.1188, 0.7316, 0.317], ["Ga", 0.5283, 0.8279, 0.0337], ["O", 0.7301, 0.1134, 0.3477], ["Ga", 0.1398, 0.2613, 0.7964], ["O", 0.078, 0.6325, 0.6994], ["Ga", 0.241, 0.4317, 0.3494], ["O", 0.9311, 0.4559, 0.2868], ["O", 0.4865, 0.5861, 0.1759], ["Ga", 0.6475, 0.0754, 0.7094], ["Hf", 0.8128, 0.574, 0.2344], ["O", 0.2172, 0.3349, 0.0579], ["O", 0.9399, 0.1197, 0.4712], ["O", 0.2837, 0.6124, 0.8535], ["O", 0.2583, 0.8516, 0.7477], ["O", 0.3109, 0.9552, 0.26], ["Ga", 0.1553, 0.5596, 0.5798], ["O", 0.9155, 0.6678, 0.3505], ["O", 0.7825, 0.0703, 0.6173], ["O", 0.2699, 0.9119, 0.0314], ["O", 0.4564, 0.7447, 0.6691], ["O", 0.748, 0.3231, 0.5059], ["Ga", 0.1797, 0.09, 0.5853], ["Ga", 0.7382, 0.3537, 0.0312], ["Ga", 0.3771, 0.8961, 0.647], ["O", 0.0317, 0.1992, 0.232], ["Hf", 0.7463, 0.6255, 0.964], ["O", 0.8011, 0.8789, 0.2304], ["O", 0.3616, 0.5262, 0.3338], ["O", 0.0692, 0.1954, 0.9244], ["O", 0.2741, 0.2883, 0.3273], ["Ga", 0.0469, 0.5776, 0.3226], ["O", 0.3204, 0.7515, 0.2959], ["Ga", 0.9355, 0.9221, 0.1566], ["Ga", 0.1148, 0.2027, 0.0768], ["Hf", 0.2039, 0.8402, 0.1847], ["O", 0.6214, 0.8897, 0.3645], ["O", 0.1195, 0.4947, 0.4395], ["O", 0.3274, 0.8709, 0.4958], ["O", 0.4631, 0.1237, 0.1937], ["O", 0.1323, 0.2197, 0.6502], ["Ga", 0.2365, 0.7501, 0.4421], ["Ga", 0.4363, 0.1361, 0.5591], ["O", 0.5835, 0.5616, 0.9259], ["Ga", 0.9895, 0.8065, 0.3972], ["O", 0.0519, 0.3971, 0.8226], ["Ga", 0.9185, 0.989, 0.5903], ["O", 0.1008, 0.7813, 0.8779], ["O", 0.2078, 0.4534, 0.6799], ["O", 0.1636, 0.5171, 0.2183], ["O", 0.4889, 0.9734, 0.9896], ["Ga", 0.5544, 0.1153, 0.9523], ["O", 0.691, 0.7442, 0.8131], ["O", 0.6706, 0.1065, 0.0656], ["O", 0.4335, 0.0617, 0.4184], ["Ga", 0.3461, 0.3795, 0.6837], ["Ga", 0.9275, 0.3148, 0.2155], ["O", 0.8775, 0.7328, 0.9074], ["O", 0.5876, 0.1687, 0.5807], ["Ga", 0.7605, 0.9583, 0.3666], ["O", 0.4054, 0.4549, 0.9809], ["O", 0.7026, 0.5104, 0.1108], ["O", 0.408, 0.2984, 0.5639], ["O", 0.6704, 0.759, 0.0604], ["O", 0.872, 0.8959, 0.4635], ["Ga", 0.1234, 0.4605, 0.0754], ["Ga", 0.1412, 0.5353, 0.8148], ["Hf", 0.271, 0.78, 0.913], ["Ga", 0.5411, 0.4823, 0.0685], ["Ga", 0.805, 0.0874, 0.9759], ["Ga", 0.3604, 0.044, 0.0708], ["O", 0.9964, 0.3608, 0.076], ["O", 0.2882, 0.6331, 0.5366], ["O", 0.262, 0.7016, 0.086], ["Hf", 0.3188, 0.1304, 0.3032], ["Ga", 0.6591, 0.7946, 0.2257], ["O", 0.5051, 0.833, 0.1901], ["O", 0.7785, 0.2925, 0.1811], ["Ga", 0.7891, 0.1758, 0.4905], ["O", 0.0752, 0.9794, 0.6286], ["O", 0.2965, 0.304, 0.8155], ["O", 0.6042, 0.1733, 0.8208], ["O", 0.4034, 0.1691, 0.9766], ["O", 0.2281, 0.1137, 0.1421], ["Ga", 0.5235, 0.5912, 0.3424], ["Hf", 0.6212, 0.1987, 0.215], ["O", 0.7579, 0.9908, 0.8554], ["O", 0.1839, 0.0926, 0.424], ["O", 0.5368, 0.9474, 0.7067], ["Hf", 0.5805, 0.3402, 0.4985], ["O", 0.8189, 0.4604, 0.9314], ["O", 0.9254, 0.0403, 0.0612], ["Ga", 0.9412, 0.3463, 0.9206], ["Hf", 0.0859, 0.8135, 0.7017], ["O", 0.3295, 0.056, 0.6413], ["O", 0.4492, 0.5034, 0.7042], ["O", 0.4558, 0.7621, 0.9048], ["O", 0.0327, 0.9438, 0.2903], ["O", 0.5847, 0.3236, 0.0751], ["O", 0.4855, 0.7168, 0.4326]]}, "structure_after_r2scan": {"lattice_angstrom": [[11.716, 0.111, -0.008], [0.111, 11.688, 0.1], [-0.008, 0.1, 11.484]], "sites_fractional": [["O", 0.5444, 0.5097, 0.4878], ["O", 0.0413, 0.8142, 0.1054], ["O", 0.9161, 0.8628, 0.7013], ["O", 0.085, 0.5694, 0.9699], ["Ga", 0.0046, 0.7075, 0.9958], ["Ga", 0.3454, 0.3109, 0.9689], ["Ga", 0.3309, 0.6205, 0.2059], ["Ga", 0.4479, 0.6209, 0.569], ["O", 0.5652, 0.308, 0.3398], ["O", 0.0924, 0.7747, 0.5233], ["O", 0.8216, 0.2443, 0.939], ["Ga", 0.5528, 0.8017, 0.7755], ["Hf", 0.4474, 0.8787, 0.3583], ["O", 0.6758, 0.6493, 0.3033], ["Ga", 0.8122, 0.8479, 0.818], ["Ga", 0.0435, 0.0909, 0.3517], ["Ga", 0.4357, 0.5536, 0.8547], ["O", 0.8837, 0.6365, 0.0983], ["O", 0.1199, 0.7287, 0.3155], ["Ga", 0.5289, 0.8259, 0.0362], ["O", 0.7285, 0.1126, 0.3479], ["Ga", 0.1406, 0.2652, 0.7936], ["O", 0.0794, 0.6351, 0.7008], ["Ga", 0.2418, 0.4332, 0.3508], ["O", 0.9332, 0.454, 0.289], ["O", 0.4857, 0.5856, 0.1775], ["Ga", 0.6479, 0.0708, 0.7114], ["Hf", 0.8137, 0.5716, 0.2356], ["O", 0.2154, 0.3346, 0.0562], ["O", 0.94, 0.1187, 0.4686], ["O", 0.2849, 0.6122, 0.8546], ["O", 0.2569, 0.8497, 0.7449], ["O", 0.3226, 0.959, 0.2452], ["Ga", 0.1557, 0.5627, 0.5806], ["O", 0.9165, 0.6677, 0.3483], ["O", 0.7817, 0.0668, 0.6153], ["O", 0.2621, 0.9143, 0.026], ["O", 0.4566, 0.7427, 0.6698], ["O", 0.7465, 0.3198, 0.5095], ["Ga", 0.1797, 0.0898, 0.5855], ["Ga", 0.7398, 0.3549, 0.0308], ["Ga", 0.3755, 0.8948, 0.6455], ["O", 0.0297, 0.1969, 0.2297], ["Hf", 0.7456, 0.6261, 0.9615], ["O", 0.8023, 0.8793, 0.2299], ["O", 0.359, 0.5288, 0.3373], ["O", 0.0681, 0.1977, 0.9214], ["O", 0.2739, 0.2895, 0.3306], ["Ga", 0.0475, 0.5773, 0.3214], ["O", 0.3189, 0.7575, 0.2956], ["Ga", 0.9346, 0.9214, 0.1536], ["Ga", 0.1132, 0.2052, 0.075], ["Hf", 0.2017, 0.8449, 0.1833], ["O", 0.6232, 0.8896, 0.3658], ["O", 0.1209, 0.4963, 0.4418], ["O", 0.3264, 0.871, 0.4935], ["O", 0.4658, 0.1346, 0.2002], ["O", 0.1355, 0.222, 0.6467], ["Ga", 0.237, 0.7511, 0.4423], ["Ga", 0.436, 0.1348, 0.5616], ["O", 0.5799, 0.5667, 0.9258], ["Ga", 0.9903, 0.8037, 0.3947], ["O", 0.0516, 0.4, 0.8213], ["Ga", 0.9198, 0.9887, 0.5882], ["O", 0.1007, 0.7814, 0.879], ["O", 0.2097, 0.455, 0.6818], ["O", 0.1622, 0.5151, 0.2183], ["O", 0.4888, 0.974, 0.0022], ["Ga", 0.55, 0.1139, 0.9575], ["O", 0.6912, 0.745, 0.8119], ["O", 0.6706, 0.1078, 0.067], ["O", 0.4322, 0.0591, 0.4208], ["Ga", 0.3463, 0.3781, 0.6833], ["Ga", 0.9275, 0.3153, 0.2168], ["O", 0.8772, 0.7304, 0.9052], ["O", 0.5859, 0.1664, 0.5821], ["Ga", 0.76, 0.9579, 0.3666], ["O", 0.4076, 0.4511, 0.982], ["O", 0.7024, 0.5125, 0.1116], ["O", 0.4075, 0.297, 0.5635], ["O", 0.6726, 0.7592, 0.061], ["O", 0.8757, 0.8962, 0.4608], ["Ga", 0.1212, 0.4587, 0.0764], ["Ga", 0.1423, 0.5358, 0.8164], ["Hf", 0.2708, 0.7793, 0.9127], ["Ga", 0.5421, 0.4837, 0.0694], ["Ga", 0.8004, 0.0894, 0.9718], ["Ga", 0.3554, 0.0389, 0.0746], ["O", 0.9962, 0.3604, 0.075], ["O", 0.2885, 0.6341, 0.5395], ["O", 0.2602, 0.7046, 0.0873], ["Hf", 0.3199, 0.1331, 0.3027], ["Ga", 0.6631, 0.7939, 0.2285], ["O", 0.5081, 0.8248, 0.1942], ["O", 0.7801, 0.2943, 0.1826], ["Ga", 0.789, 0.1744, 0.4891], ["O", 0.0754, 0.9815, 0.6294], ["O", 0.2969, 0.3014, 0.8162], ["O", 0.6012, 0.1679, 0.8226], ["O", 0.4007, 0.1672, 0.9814], ["O", 0.226, 0.1162, 0.1433], ["Ga", 0.5263, 0.591, 0.3427], ["Hf", 0.6213, 0.2017, 0.2162], ["O", 0.7552, 0.9902, 0.8522], ["O", 0.1843, 0.0886, 0.4216], ["O", 0.5368, 0.9455, 0.7046], ["Hf", 0.5801, 0.3387, 0.5015], ["O", 0.818, 0.4615, 0.9301], ["O", 0.9225, 0.037, 0.0534], ["Ga", 0.9403, 0.346, 0.9175], ["Hf", 0.086, 0.8146, 0.7026], ["O", 0.3284, 0.0543, 0.6422], ["O", 0.4486, 0.4994, 0.7034], ["O", 0.4535, 0.7703, 0.9063], ["O", 0.0375, 0.9426, 0.2856], ["O", 0.5878, 0.3266, 0.0738], ["O", 0.4854, 0.7154, 0.4321]]}, "run_times": ["r²SCAN and HSE06 on the channel's crystal in our DFT code (8 atoms): 44 s on 16 vCPUs (Intel Xeon).", "melt, quench and vibrations of the glass with PET-MAD, 6 runs (117 atoms): 2,492 to 3,789 s each on 4 vCPUs (AMD EPYC).", "r²SCAN relaxation of the glass in our DFT code, 6 runs (117 atoms): 137 to 521 s each on 16 vCPUs (AMD EPYC, Intel Xeon).", "levels of the glass in our DFT code, once with HSE06 and twice with dielectric-dependent PBE0, 6 runs (117 atoms): 489 to 868 s each on 16 vCPUs (AMD EPYC).", "melt and quench of the insulator on the channel with PET-MAD, 10 runs (247 atoms): 598 to 1,613 s each on 16 vCPUs (AMD EPYC, Intel Xeon).", "r²SCAN relaxation of the stack in our DFT code, 10 runs (247 atoms): 286 to 769 s each on 16 vCPUs (Intel Xeon)."]}